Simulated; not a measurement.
{"formula": "YPt2Ge2", "space_group": "P4/nmm", "property": "surface energy and work function", "of": {"face": "(0 0 1)", "terminations": ["Pt, with 2 Ge at 1.26 Å beneath it as cut", "Y, with Ge at 1.17 Å beneath it as cut"]}, "method": {"name": "r²SCAN on a slab", "program": "dft", "known_error": "In our r²SCAN tests, work functions were 0.2 eV too low on average and up to 0.7 (37 faces of 16 crystals), and five elements' mean surface energies within 21% of measurement; compounds' are untested."}, "notes": ["The surface stress is rough: in our test on one face of a metal, it went from 0.8 to 1.9 N/m with the mesh and the thickness.", "The cut breaks 21.7 Y–Ge (3.30 Å), 21.7 Y–Pt (3.28 Å) and 5.4 Pt–Ge (2.42 Å) bonds per nm², for the two new faces together.", "The slab's two sides differ, so its energy and stress are their means, and any pair of numbers is in the order of the terminations.", "The slab is bare and stoichiometric. A learned potential (PET-OMat) chose its cut and starting positions, from which r²SCAN relaxed it, with its middle held. A reconstruction may have been missed, and no other thickness was tried.", "The values leave out spin–orbit coupling."], "values": {"mean_surface_energy_J_per_m2": 1.55, "work_function_eV": [4.91, 2.51], "mean_tensile_surface_stress_averaged_over_directions_N_per_m": 0.7, "outer_atoms_move_out_from_slab_middle_A": [{"Pt": -0.06}, {"Y": -0.47}]}, "structure": {"origin_choice": 2, "cell": {"a": 4.289, "c": 10.019}, "sites": [["Y", "2c", 0.25, 0.25, 0.2496], ["Pt", "2a", 0.75, 0.25, 0], ["Pt", "2c", 0.25, 0.25, 0.6258], ["Ge", "2b", 0.75, 0.25, 0.5], ["Ge", "2c", 0.25, 0.25, 0.8674]], "relaxed_in": "r²SCAN", "starting_structure": "a calculated one from the Open Quantum Materials Database", "slab": {"atoms": 20, "thickness_A": 20.0, "surface_cell": {"a": 4.29, "b": 4.29, "gamma": 90.0}}}, "ground_state": {"method": "r²SCAN", "program": "dft", "energy_above_hull_meV_per_atom": 16, "magnetic_order": "none"}, "notes_on_the_results": {"notes": ["Another cut of this face gives 1.46 J/m², as the mean of its two sides.", "The remaining notes are on the crystal's structure and ground state.", "The crystal lies 16 meV per atom above another structure of this formula, one built by analogy with a form of LaPt₂Ge₂, in space group P2_1/c."]}, "run_times": {"this_property": ["The learned potential PET-OMat, first guess at the structure, which DFT may not use (10 atoms): 9 s on 4 vCPUs (AMD EPYC).", "The learned potential PET-OMat, screening and relaxations of candidate slabs, 3 runs (at most 112 atoms): from 33 s (1 face) to 3.6 min (13 faces) on 16 vCPUs (AMD EPYC), summing to 4.9 min.", "r²SCAN relaxation in a fixed cell, 4 runs (cell with vacuum): from 31 s (20 atoms, 81 k-points, 5 steps) to 3.5 min (50 atoms, 24 k-points, 7 steps) on 16 vCPUs (Intel Xeon), summing to 5.5 min.", "r²SCAN single point, 7 runs: from 11 s (10 atoms, 1,183 k-points) to 2.0 min (50 atoms, 45 k-points, cell with vacuum) on 16 vCPUs, summing to 5.2 min.", "Together these used 4.2 vCPU-hours.", "These runs were for 4 cuts of its faces together."]}}